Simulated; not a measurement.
{"formula": "Ir5GaAl4", "space_group": "P4/mmm", "property": "electric field gradients and quadrupole couplings", "method": {"name": "r²SCAN", "program": "dft", "known_error": "In our tests on 74 crystals, 83 quadrupole couplings of various elements lay typically 10% from the measured ones, and within 25% four times in five, though small ones can be far off."}, "notes": ["Spin–orbit coupling is left out, which can move the gradients at and beside Ir. In our tests it moved some heavy elements' by next to nothing, and Bi's in Bi₂Se₃ by over half."], "caution": "Some of these results are doubtful; see the notes after them.", "structure": {"cell": {"a": 2.999, "c": 15.003}, "sites": [["Ir", "1a", 0, 0, 0], ["Ir", "2g", 0, 0, 0.1993], ["Ir", "2g", 0, 0, 0.3986], ["Ga", "1d", 0.5, 0.5, 0.5], ["Al", "2h", 0.5, 0.5, 0.0997], ["Al", "2h", 0.5, 0.5, 0.2989]], "relaxed_in": "r²SCAN", "starting_structure": "a calculated one from the Alexandria database"}, "values": {"sites": null}, "ground_state": {"method": "r²SCAN", "program": "dft", "energy_above_hull_meV_per_atom": 5, "magnetic_order": "none"}, "notes_on_the_results": {"notes": ["The gradients are for atoms at rest. Vzz is the tensor's principal value of largest size, in 10²¹ V/m², and η its asymmetry. C_Q is the size of eQVzz/h, for ¹⁹¹Ir, which has spin 3/2 and Q = +816 mb (Stone, IAEA, INDC(NDS)-0833, 2021). A site's number counts its element's sites in the structure's order. None is given as a value, since a gradient at Ir didn't settle.", "At Ir1, Vzz = −0.69 along c and η = 0, so ¹⁹¹Ir has C_Q = 13.6 MHz and its NQR line at 6.78 MHz. A coarser mesh of k-points changes it by 5%.", "The gradient at Ir2 didn't settle, since its Vzz of about +0.12 changes by 0.06 on a coarser mesh of k-points.", "At Ir3, Vzz = +0.27 along c and η = 0, so ¹⁹¹Ir has C_Q = 5.35 MHz and its NQR line at 2.67 MHz. A coarser mesh of k-points changes it by 15%.", "By Löwdin's projections, Ir1's d orbitals hold 8.20 electrons, and dxy + dx²−y² − (dxz + dyz)/2 − dz² is 0.00, with z along the axis of Vzz; Ir3's d orbitals hold 8.18 electrons, and dxy + dx²−y² − (dxz + dyz)/2 − dz² is 0.00, with z along the axis of Vzz. These counts move charge from anions to cations, so they compare only between sites with like neighbours, and to about 0.03 electron. A positive imbalance makes Vzz more positive, but uneven p orbitals, which aren't counted, often outweigh it.", "Vzz at other sites: Ga −0.70, Al1 −0.01, Al2 +0.12.", "At another element's site that isn't called unsure, a coarser mesh of k-points may change the gradient by up to a quarter, or by 0.04 × 10²¹ V/m² where it is small."]}, "run_times": {"this_property": ["r²SCAN single point with electric field gradients (10 atoms, 2,888 k-points, 800 eV cutoff): 58 s on 16 vCPUs (AMD EPYC).", "r²SCAN single point with electric field gradients (10 atoms, 1,350 k-points, 800 eV cutoff): 2.1 min on 4 vCPUs (AMD EPYC).", "r²SCAN single point (10 atoms, 676 k-points): 20 s on 4 vCPUs (AMD EPYC).", "Together these used 25 vCPU-minutes."]}}